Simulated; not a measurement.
{"formula": "Pd14PtAg", "space_group": "Amm2", "property": "Bader charges", "method": {"name": "r²SCAN, with Bader's analysis of the density", "program": "our DFT code", "known_error": "In our tests on over 100 crystals, our DFT code's and VASP's mean charges of an element differed by 0.01 e in the median, and by about 0.3 e at most, in perchlorates, where our DFT code's match a calculation with all the electrons."}, "notes": ["A Bader charge is not an oxidation state: in a salt it's usually smaller, and in an alloy it also counts how the atoms share the space.", "Our own script averages the atoms' charges, and gives any maximum of the density on a bond between two like atoms of a non-metal or metalloid to those atoms.", "Electrons between the atoms, as in an electride, count as an atom's unless the density has a maximum there.", "The values leave out spin–orbit coupling.", "The remaining notes are on the crystal's structure and ground state.", "The magnetic orders were compared without spin–orbit coupling, which is strong on Pt, and can change which is lowest."], "caution": "The crystal's structure or ground state is in some doubt; see the notes after the results.", "values": {"mean_charges_e": {"Pd": 0.0, "Pt": -0.25, "Ag": 0.19}, "mean_basin_volumes_Å3": {"Pd": 15.0, "Pt": 17.2, "Ag": 14.3}}, "structure": {"cell": {"a": 9.114, "b": 5.546, "c": 9.582}, "sites": [["Pd", "2a", 0, 0, 0], ["Pd", "2a", 0, 0, 0.5005], ["Pd", "4c", 0.2473, 0, 0.1666], ["Pd", "4c", 0.2511, 0, 0.6673], ["Pd", "4d", 0, 0.2502, 0.2501], ["Pd", "4e", 0.5, 0.2492, 0.0838], ["Pd", "8f", 0.2493, 0.2488, 0.9171], ["Pt", "2b", 0.5, 0, 0.8332], ["Ag", "2b", 0.5, 0, 0.3337]], "relaxed_in": "r²SCAN", "starting_structure": "a calculated one from the Alexandria database"}, "ground_state": {"method": "r²SCAN", "program": "our DFT code", "energy_above_hull_meV_per_atom": 25, "magnetic_order": "ferromagnetic"}, "notes_on_the_results": {"notes": ["The remaining notes are on the crystal's structure and ground state.", "DFT often gives a metal weak moments that the real one lacks, so this one's may not be real."]}, "run_times": {"this_property": ["Our DFT code, r²SCAN single point with Bader charges (16 atoms, 1,008 k-points, spin-polarised): 5.1 min on 16 vCPUs (Intel Xeon)."]}}